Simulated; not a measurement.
{"formula": "CaLa2FeO6", "space_group": "C2/m", "property": "altermagnetism and spin splitting", "method": {"name": "r²SCAN+U (U = 2.5 eV on Fe)", "program": "dft", "known_error": "Its classing of a given order agreed with a second analysis for all 137 antiferromagnets in our tests, so it is as sure as the calculated order and structure."}, "notes": ["These values belong to the calculated collinear order, which may well not be the real one, and another order would have others.", "The remaining notes are on the crystal's structure and ground state.", "In our tests on oxides, the gap in r²SCAN with a U missed measured ones by 0.5 eV on average, and was about as often too wide as too narrow.", "r²SCAN+U can choose the wrong magnetic order, or give one to a crystal that really has none."], "values": {"is_altermagnet": false, "largest_spin_moment_within_a_sphere_μB": 3.31}, "structure": {"cell": {"a": 9.909, "b": 5.538, "c": 5.704, "beta": 121.24}, "sites": [["Ca", "2a", 0, 0, 0], ["La", "4i", 0.2426, 0, 0.7312], ["Fe", "2d", 0, 0.5, 0.5], ["O", "4i", 0.2621, 0, 0.1514], ["O", "8j", 0.0621, 0.2654, 0.3408]], "relaxed_in": "r²SCAN+U (U = 2.5 eV on Fe)", "starting_structure": "a calculated one from the Materials Project"}, "ground_state": {"method": "r²SCAN+U", "program": "dft", "energy_above_hull_meV_per_atom": 71, "magnetic_order": "antiferromagnetic"}, "notes_on_the_results": {"notes": ["In the calculated order, spins are opposed in all of the Fe–Fe pairs at 5.54 Å and in half at 5.68 Å. The real crystal's pattern can be another.", "It isn't an altermagnet, since a translation takes one spin's atoms to the other's, which makes the two spins' bands the same at every k-point. None of the orders that were searched is one.", "The remaining notes are on the crystal's structure and ground state.", "The crystal's relaxation began in space group P-1 with 10 atoms in the primitive cell, and ended within 0.03 Å of the higher symmetry of space group C2/m."]}}